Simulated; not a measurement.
{"formula": "Ba3MgSb2O9", "space_group": "P6_3/mmc", "property": "the electronic and static permittivities, Born charges and optical vibrations at Γ", "method": {"name": "the dielectric response, starting from the crystal as relaxed in r²SCAN", "program": "our DFT code", "run_in": "r²SCAN", "as_run": ["Our DFT code calculated the response to a field and the vibrations at Γ by perturbation theory in r²SCAN, for the relaxed crystal."], "by_quantity": ["birefringence: r²SCAN, of the electrons alone, at long wavelengths; in size", "refractive index: r²SCAN, of the electrons alone, at long wavelengths"], "in_general": "Perturbation theory gives the electronic permittivity and, except in most magnets, the Born charges. Where it can't take the ground state's functional, another stands in. Harmonic vibrations give the ions' part. Against measurements, r²SCAN's electronic permittivity was typically 5% off (HSE06's 2%), at worst 31% high or 66% low, and the top frequency 3%. Across 120 crystals, r²SCAN's static permittivity was typically 4% off below 20, and 21% above. Our DFT code gives the electrons' response and force constants. A repeat uses VASP. Our own scripts take slopes where runs give only forces or Berry phases, impose symmetry and sum rules, find the modes, and apply Gonze and Lee's formulas."}, "notes": ["Our DFT code calculated the response to a field and the vibrations at Γ by perturbation theory in r²SCAN, for the relaxed crystal."], "structure": {"cell": {"a": 5.859, "c": 14.459}, "sites": [["Ba", "2b", 0, 0, 0.25], ["Ba", "4f", "1/3", "2/3", 0.0891], ["Mg", "2a", 0, 0, 0], ["Sb", "4f", "1/3", "2/3", 0.6512], ["O", "6h", 0.5185, 0.037, 0.25], ["O", "12k", 0.1692, 0.3384, 0.5837]], "relaxed_in": "r²SCAN", "starting_structure": "a measured one from the Crystallography Open Database"}, "values": {"electronic_permittivity": 3.69, "static_permittivity": 17.2, "refractive_index": 1.921, "birefringence": 0.029, "lowest_optical_vibration_at_Γ_in_cm⁻¹": 56, "highest_vibration_at_Γ_without_the_longitudinal_shift_in_cm⁻¹": 768, "highest_vibration_at_Γ_with_the_longitudinal_shift_in_cm⁻¹": 768}, "notes_on_the_results": {"notes": ["Electronic permittivity ε∞, with the ions held: 3.65 in the plane of a and b and 3.76 along c, with a mean of 3.69. Well below the gap and above the vibrations, the mean gives a refractive index of 1.921, and the birefringence is 0.029, with the higher index for a field along c.", "Born charges in e, as means over directions: Ba1 +2.70, Ba2 +2.81, Mg +2.56, Sb +4.00 (principal values +3.70, +3.70 and +4.59), O1 −2.06 (principal values −2.36, −2.10 and −1.72), O2 −2.12 (principal values −2.59, −1.88 and −1.88).", "Static permittivity, with the ions free and the cell held: 15.8 in the plane of a and b and 20.0 along c, with a mean of 17.2. Of the 13.5 that the ions add to the mean, 4.87 comes from the vibration at 124 cm⁻¹ (kinetic energy 52% Ba, 24% Sb and 23% O), 3.35 from that at 99 cm⁻¹ (50% Ba, 29% Sb and 21% O) and 1.70 from that at 295 cm⁻¹ (67% O, 22% Sb and 11% Mg). The polar vibrations' mean frequency, weighted by what each adds and taken over inverse squares, is 133 cm⁻¹.", "Optical vibrations at Γ, without the longitudinal shift, run from 56 to 768 cm⁻¹, and number 87. The lowest one's kinetic energy is 57% Ba, 26% Sb and 16% O, and the highest one's 94% O. With the field that a long polar wave brings, the polar vibrations reach 747 cm⁻¹ at most, so the highest frequency is still the 768 of one that isn't polar."]}, "run_times": {"this_calculation": ["Our DFT code, r²SCAN DFPT Γ-point phonons, permittivity and Born charges with their ground state (30 atoms, 32 k-points, further k-points of its own for the field's response): 2.5 min on 16 vCPUs (Intel Xeon)."]}}